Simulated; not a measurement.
{"formula": "Mg2Ir3PdSn4", "space_group": "P-4m2", "property": "electric field gradients and quadrupole couplings", "method": {"name": "r²SCAN", "program": "our DFT code", "known_error": "These runs use's own PAW data, which differ from the ground state's."}, "notes": ["The gradients are for atoms at rest. Vzz is the tensor's principal value of largest size. A coupling is the size of eQVzz/h, for the isotope's tabulated quadrupole moment Q (Stone, IAEA, INDC(NDS)-0833, 2021). A site's number counts its element's sites in the structure's order.", "Spin–orbit coupling is left out, which can move the gradients at and beside Ir and Sn. In our tests it moved some heavy elements' by next to nothing, and Bi's in Bi₂Se₃ by over half."], "caution": "Some of these results are doubtful; see the notes after them.", "structure": {"cell": {"a": 4.183, "c": 11.683}, "sites": [["Mg", "2g", 0, 0.5, 0.273], ["Pd", "1a", 0, 0, 0], ["Ir", "1b", 0.5, 0.5, 0], ["Ir", "2g", 0, 0.5, 0.6426], ["Sn", "1c", 0.5, 0.5, 0.5], ["Sn", "1d", 0, 0, 0.5], ["Sn", "2g", 0, 0.5, 0.8633]], "relaxed_in": "r²SCAN", "starting_structure": "a guess, made by putting other elements into a known structure and scaling its cell"}, "values": {"sites": {"Mg": {"Vzz_1e21_V_per_m2": 1.76, "asymmetry": 0.04, "isotope": "25Mg", "quadrupole_coupling_size_MHz": 8.47, "highest_NQR_line_MHz": 2.54}, "Pd": {"Vzz_1e21_V_per_m2": 9.39, "asymmetry": 0.0, "isotope": "105Pd", "quadrupole_coupling_size_MHz": 150, "highest_NQR_line_MHz": 45.0}, "Ir1": {"Vzz_1e21_V_per_m2": 15.1, "asymmetry": 0.0, "Vzz_axis": "along c", "isotope": "191Ir", "quadrupole_coupling_size_MHz": 298, "highest_NQR_line_MHz": 149}, "Ir2": {"Vzz_1e21_V_per_m2": -14.1, "asymmetry": 0.13, "Vzz_axis": "along c (towards a neighbouring Sn)", "isotope": "191Ir", "quadrupole_coupling_size_MHz": 278, "highest_NQR_line_MHz": 139}, "Sn1": {"Vzz_1e21_V_per_m2": -8.62, "asymmetry": 0.0}, "Sn2": {"Vzz_1e21_V_per_m2": -8.41, "asymmetry": 0.0}, "Sn3": {"Vzz_1e21_V_per_m2": -19.4, "asymmetry": 0.67}}}, "ground_state": {"method": "r²SCAN", "program": "our DFT code", "energy_above_hull_meV_per_atom": 235, "magnetic_order": "none"}, "notes_on_the_results": {"notes": ["By Löwdin's projections in our DFT code, Ir1's d orbitals hold 8.26 electrons, and dxy + dx²−y² − (dxz + dyz)/2 − dz² is −0.08, with z along the axis of Vzz; Ir2's d orbitals hold 8.38 electrons, and dxy + dx²−y² − (dxz + dyz)/2 − dz² is +0.08, with z along the axis of Vzz. These counts move charge from anions to cations, so they compare only between sites with like neighbours, and to about 0.03 electron. A positive imbalance makes Vzz more positive, but uneven p orbitals, which aren't counted, often outweigh it.", "The gradient at Pd is what is left of large parts that cancel. In our repeats of gradients over 0.3 × 10²¹ V/m² that passed our other checks, our DFT code's and VASP's sizes differed by over a quarter at 3 of 36 sites of Pd.", "The gradient at Ir1 and Ir2 is less sure than the known error says.", "At Mg, Pd, Sn1, Sn2 and Sn3, a coarser mesh of k-points may change the gradient by up to a quarter, or by 0.04 × 10²¹ V/m² where it is small."]}, "run_times": {"this_property": ["Our DFT code, r²SCAN single point with electric field gradients (10 atoms, 1,960 k-points): 2.8 min on 4 vCPUs (Intel Xeon).", "Our DFT code, r²SCAN single point with electric field gradients on a coarser k-mesh as a check (10 atoms, 968 k-points): 72 s on 4 vCPUs (Intel Xeon).", "Our DFT code, r²SCAN single point (10 atoms, 432 k-points): 51 s on 4 vCPUs (AMD EPYC).", "Together these used 19 vCPU-minutes."]}}